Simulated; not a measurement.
{"formula": "Y2FeB", "space_group": "R3m", "property": "optical response and colour of a metal", "method": {"name": "r²SCAN+rVV10", "program": "dft", "known_error": "In our tests on 21 metals, its reflectance near 633 nm missed the measured one by 4 percentage points in the median, but by 19 to 28 in copper, TiN and AuAl₂, and in an earlier test by 38 in VN."}, "notes": ["The spectrum is that of independent particles, without local fields or spin–orbit coupling. The free electrons' damping isn't calculated, but taken as 0.1 eV. The transitions between bands are smeared by 0.1 eV, and their lifetimes, which would smooth peaks and dips, are left out.", "A reflectance is a flat surface's at normal incidence, and the colour is that of its mirror reflection in daylight. They and ε are means over polarisations. The film is free-standing and has that mean ε, and the sunlight is AM1.5G. The sphere is far smaller than the wavelength, and a value for a range is a mean over photon energy. The dip is the lowest clear local minimum from 390 to 750 nm, and its place is only rough.", "These are the figures of the magnetic order that is given, and can change much with that order. The plasma energy and colour can be far off if the moments are false. Local fields would change ε most for light polarised perpendicular to its layers.", "The lowest plasmon is taken as the first energy at which ε₁ rises through zero with an ε₂ under 2, or under 5 if that zero is sharp. The strongest peak of energy loss can lie far higher.", "The remaining notes are on the crystal's structure and ground state.", "r²SCAN puts the magnetic metals Cr, Fe and Co too low in energy beside many of their compounds, so one that has been made can seem unstable, most of all where that element is among its competing phases.", "r²SCAN+rVV10 can give a metal moments that are too large, or that the real one lacks, and can choose the wrong order."], "values": {"unscreened_plasma_energy_of_free_electrons_eV": 2.51, "least_unscreened_plasma_energy_over_polarisations_eV": 1.64, "polarisation_of_plasmon_and_onset": "across c", "lowest_plasmon_eV": 7.35, "interband_onset_eV": null, "reflectance_percent": {"450 nm": 55, "550 nm": 59, "633 nm": 54, "650 nm": 54}, "permittivity_at_633_nm": {"ε1": -1.2, "ε2": 18}, "dip_in_reflectance": {"wavelength_nm": 630, "reflectance_percent": 54}, "interband_ε2": {"0.5 eV": 56, "0.75 eV": 34, "1 eV": 40, "1.25 eV": 28, "1.5 eV": 27, "2 eV": 19, "3 eV": 7.5, "5 eV": 5.3}, "plasmonic_quality_−ε1/ε2_at_633_nm": 0.06, "colour_CIELAB": {"L*": 80, "a*": -3, "b*": 3, "C*": 5}, "sunlight_absorbed_by_an_opaque_piece_percent": 43, "daylight_through_a_10_nm_film_percent": 26, "width_of_hyperbolic_range_eV": 0.0, "absorption_of_a_small_sphere_in_water_um2_per_um3": {"400 to 700 nm": 21, "700 to 1350 nm": 5.3}, "mean_interband_ε2_from_800_to_2500_nm": 36}, "structure": {"cell": {"a": 3.645, "c": 21.155}, "sites": [["Y", "3a", 0, 0, 0], ["Y", "3a", 0, 0, 0.1751], ["Fe", "3a", 0, 0, 0.4199], ["B", "3a", 0, 0, 0.7554]], "relaxed_in": "r²SCAN+rVV10", "starting_structure": "a calculated one from the Alexandria database"}, "ground_state": {"method": "r²SCAN+rVV10", "program": "dft", "energy_above_hull_meV_per_atom": 126, "magnetic_order": "ferromagnetic"}, "notes_on_the_results": {"notes": ["The free electrons' plasma energy is 2.51 eV (2.9 across c and 1.6 along c). The plasmon is given for light polarised across c, where the crystal conducts best. That polarisation's ε₁ first rises through zero at 0.33 eV, but with an ε₂ of 66 that is too damped to count as a plasmon. The lowest zero that is sharp, or has little loss, is the plasmon at 7.35 eV. By axis, the lowest plasmons are: 7.35 eV (a zero at 0.33 eV is too damped) across c and none under 8 eV (a zero at 0.16 eV is too damped) along c.", "Up to 8 eV, the mean ε₂ of the transitions between bands has local peaks of 57 at 0.5 eV and 5.3 at 7.6 eV. For light polarised across c, the ε₂ of the transitions between bands is already over 1 at 0.3 eV, the lowest energy that is looked at, so no onset is given. A clear window, in which it stays under 1 just above the plasmon, is looked for only where the plasmon lies under 5 eV.", "At 633 nm, by axis, ε is −3.7 + 20i across c and 3.9 + 16i along c. Depending on the polarisation, it reflects 57% across c and 46% along c, a contrast of 11 points.", "Between 0.5 and 5 eV, a small sphere of it in water absorbs with its most prominent peak at 3.32 eV, where its cross-section for each volume is 59 μm² per μm³ and ε is −3.0 + 5.3i for the polarisation that absorbs most. The sphere's plasmon needs ε₁ near −3.5 and a small ε₂.", "From 5.32 eV to 7.35 eV, ε₁ is negative for one polarisation and positive for another, and that is the widest of several such stretches. But to count as hyperbolic it has to be larger in size than ε₂ in both, and no such range is 0.05 eV wide. Within that stretch it comes nearest at 7.20 eV, where ε is −0.95 + 3.1i across c and 1.9 + 5.8i along c."]}, "run_times": {"this_property": ["r²SCAN+rVV10 single point with independent-particle optics (4 atoms, 3,136 k-points, 61 bands, k·p interpolation between the k-points, spin-polarised): 59 s on 16 vCPUs (AMD EPYC)."]}}